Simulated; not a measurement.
{"formula": "V6MnGa", "space_group": "Amm2", "property": "magnetic ground state among collinear orders", "method": {"name": "r²SCAN", "program": "dft", "known_error": "On metals of V to Ni other than oxides and halides in our tests, it told rightly whether a magnet has a net moment or is an antiferromagnet in 82 of 96, made strong magnets' net moments 14% too large on average, and gave moments to 13 of 22 that have no magnetic order. Its competing phases and elements may have used any of our builds. Put on one zero, their energies agreed within 0.13 meV per atom in nine of ten, but about one magnetic run in fifty ended in another state."}, "notes": ["The moments are spins alone, and a site's is that within a sphere whose radius is about 0.4 of its atom's shortest bond.", "A label such as V1 counts that element's sites, in the structure's order.", "The polarisation is averaged over about 0.1 eV.", "Moments that are too large can reverse the polarisation's sign, as they do in iron.", "In our tests r²SCAN made most magnetic metals' net moments too large, a few by over half. A weak moment can be several times too large, and even a large one may not be real."], "caution": "Some of these results are doubtful; see the notes after them.", "structure": {"cell": {"a": 4.175, "b": 5.94, "c": 8.487}, "sites": [["V", "2a", 0, 0, 0], ["V", "2b", 0.5, 0, 0.2566], ["V", "4d", 0, 0.2356, 0.2541], ["V", "4e", 0.5, 0.247, 0.5073], ["Mn", "2a", 0, 0, 0.5111], ["Ga", "2b", 0.5, 0, 0.7607]], "relaxed_in": "r²SCAN", "starting_structure": "a calculated one from the Alexandria database"}, "values": {"magnetic_order": "ferrimagnetic", "kind_of_order_is_decided_in_this_method": true, "net_moment_μB_per_formula_unit": 0.04, "magnetisation_T": 0.005, "site_moments_μB": {"V1": -0.71, "V2": -0.4, "V3": 0.5, "V4": 0.86, "Mn": -1.92}, "spin_polarisation_at_fermi_level_percent": 6, "list_of_orders": [{"order": "the ground state's order (spins opposed in all of the Mn–V4 pairs at 2.55 Å and all of the V1–V3 pairs at 2.57 Å)", "energy_meV_per_magnetic_atom": 0}, {"order": "spins opposed in all of the Mn–V4 pairs at 2.55 Å (0.8 μB on only 3/5 of the V)", "energy_meV_per_magnetic_atom": 4.4}, {"order": "spins opposed in all of the V1–V3 pairs at 2.57 Å (0.3 to 0.7 μB on only 3/5 of the V and 1.4 μB on Mn)", "energy_meV_per_magnetic_atom": 10.2}]}, "ground_state": {"method": "r²SCAN", "program": "dft", "energy_above_hull_meV_per_atom": 86}, "notes_on_the_results": {"notes": ["By their coarse meshes of k-points, the list's energies can be several meV off.", "Another structure of this formula, one from OQMD in space group Pm-3, lies 59 meV per atom below the crystal.", "Spins are opposed in all of the Mn–V4 pairs at 2.55 Å and in all of the V1–V3 pairs at 2.57 Å.", "This is the lowest state found from 57 collinear starts. The list's distances and energies, per magnetic atom, are from rougher runs with fewer k-points, on the structure relaxed from parallel spins. Some spins of a parallel start turned over by themselves, so there is no relaxed parallel state to compare with. The list leaves out the state without moments, which lies at +13.8. The atoms that count as magnetic here are 5/6 of the V and all of the Mn."]}}